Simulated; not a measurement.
{"formula": "CdSnAs2", "space_group": "I-42d", "property": "relaxed structure and ground state", "method": {"name": "revPBE+D3", "program": "dft", "in_general": "The crystal is relaxed with density functional theory in a plane-wave PAW code, using revPBE+D3, with spin. That is revPBE, a GGA functional, with the D3(BJ) correction for dispersion forces. DFT starts from a learned potential's guess (PET-MAD or PET-OMat) where that lies near the starting structure, and from the starting structure too where the guess goes far. A few collinear magnetic orders are tried wherever a moment survives, and the relaxation keeps the starting symmetry unless such an order lowers it. All this is at 0 K, for perfectly ordered crystals, without zero-point energy, spin–orbit coupling or a Hubbard U."}, "values": {"volume_Å3_per_atom": 27.83, "density_g_per_cm3": 5.68, "formation_energy_eV_per_atom": -0.003, "band_gap_eV": 0.0, "magnetic_order": "none"}, "structure": {"cell": {"a": 6.109, "c": 11.933}, "sites": [["Cd", "4a", 0, 0, 0], ["Sn", "4b", 0, 0, 0.5], ["As", "8d", 0.2521, 0.25, 0.125]], "relaxed_in": "revPBE+D3", "starting_structure": "a calculated one from the Materials Project", "before_relaxation": {"space_group": "I-42d", "cell": {"a": 6.146, "c": 12.042}, "sites": [["Cd", "4a", 0, 0, 0], ["Sn", "4b", 0, 0, 0.5], ["As", "8d", 0.2546, 0.25, 0.125]]}}, "notes_on_the_results": {"notes": ["Relaxed CdSnAs₂: space group I-42d, 8 atoms in the primitive cell, 27.83 Å³ per atom, 5.68 g/cm³", "Neighbours: Cd has 4 As at 2.63 Å [CdAs₄ tetrahedron]. Sn has 4 As at 2.62 Å [SnAs₄ tetrahedron]. As has 2 Sn at 2.62 Å and 2 Cd at 2.63 Å.", "Formation energy: −0.003 eV per atom, from hcp Cd (space group P6_3/mmc), white Sn (space group I4_1/amd; revPBE+D3 puts this form 96 meV per atom lower than grey Sn) and grey As (space group R-3m).", "Magnetism: no moments survive from a start with parallel spins.", "Band gap (revPBE+D3): none, or under 0.05 eV, as the valence and conduction bands touch or nearly do. They are at most 0.01 eV apart, and the search goes no further. The density of states at the Fermi level, averaged over about 0.1 eV, is under 0.02 per eV per atom."]}, "run_times": {"this_calculation": ["revPBE+D3 single point, 5 runs (8 atoms): from 3 s (75 k-points, light settings) to 8 s (6×6×6 k-mesh) on 4 vCPUs (AMD EPYC), summing to 31 s.", "revPBE+D3 relaxation (8 atoms, 75 k-points, 4 steps): 30 s on 4 vCPUs (Intel Xeon).", "revPBE+D3 single point with band energies, 4 runs (8 atoms, 5×5×5 k-mesh): from 10 s (bands at 24 k-points) to 17 s (bands at 70 k-points) on 4 vCPUs (AMD EPYC), summing to 48 s.", "revPBE+D3 single point with band energies (8 atoms, 5×5×5 k-mesh, bands at 302 k-points): 15 s on 16 vCPUs (AMD EPYC).", "s-dftd3, D3 dispersion energies at several volumes (8 atoms): 1 s on 4 vCPUs (AMD EPYC).", "Together these used 11 vCPU-minutes."]}}